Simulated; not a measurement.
{"formula": "La2ZrTiIr2", "space_group": "Ibam", "property": "Mössbauer parameters", "of": {"nucleus": "193Ir"}, "method": {"name": "r²SCAN", "program": "dft", "known_error": "These runs use's own PAW data, which differ from the ground state's."}, "notes": ["Spin–orbit coupling is left out, which can move the gradients at and beside Ir. In our tests it moved some heavy elements' by next to nothing, and Bi's in Bi₂Se₃ by over half."], "values": {"sites": {"Ir": {"isomer_shift_mm_per_s": 2.66, "quadrupole_splitting_mm_per_s": 1.92, "Vzz_1e21_V_per_m2": 11.6, "asymmetry": 0.69, "Vzz_axis": "along b"}}}, "structure": {"cell": {"a": 6.488, "b": 13.435, "c": 6.518}, "sites": [["La", "8j", 0.2221, 0.3137, 0], ["Zr", "4a", 0, 0, 0.25], ["Ti", "4b", 0.5, 0, 0.25], ["Ir", "8j", 0.2334, 0.5958, 0]], "relaxed_in": "r²SCAN", "starting_structure": "a calculated one from the Alexandria database"}, "ground_state": {"method": "r²SCAN", "program": "dft", "energy_above_hull_meV_per_atom": 22, "magnetic_order": "none"}, "notes_on_the_results": {"notes": ["The parameters are for atoms at rest. Velocities are for the γ ray of 73 keV. The splitting has the sign of eQVzz, for the ground level's tabulated quadrupole moment Q of +751 mb (Stone, IAEA, INDC(NDS)-0833, 2021).", "By Löwdin's projections in the DFT code, Ir's d orbitals hold 8.02 electrons, and dxy + dx²−y² − (dxz + dyz)/2 − dz² is −0.07, with z along the axis of Vzz. These counts move charge from anions to cations, so they compare only between sites with like neighbours, and to about 0.03 electron. A positive imbalance makes Vzz more positive, but uneven p orbitals, which aren't counted, often outweigh it.", "The isomer shift is against Ir metal, from the density at the nucleus by a straight line that is fitted to the measured shifts of 7 sites. So few sites make the known error itself unsure, and five of them are complex ions, which we calculated in salts of our own choice."]}, "run_times": {"this_property": ["r²SCAN single point with electric field gradients (12 atoms, 720 k-points): 2.0 min on 4 vCPUs (Intel Xeon).", "r²SCAN single point with electric field gradients on a coarser k-mesh as a check (12 atoms, 320 k-points): 56 s on 4 vCPUs (Intel Xeon).", "r²SCAN single point (12 atoms, 320 k-points): 22 s on 16 vCPUs (Intel Xeon).", "Together these used 17 vCPU-minutes."]}}